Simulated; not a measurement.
{"formula": "MgAlVO4", "space_group": "Imma", "property": "electric field gradients and quadrupole couplings", "method": {"name": "r²SCAN+U (U = 1 eV on V)", "program": "dft", "known_error": "In our tests on 74 crystals, none a known magnet or with a U, 83 quadrupole couplings lay typically 10% from the measured ones, but small ones can be far off, and in four salts with nearly degenerate d orbitals Fe's Mössbauer splittings were mostly 1.6 to 3 times too large."}, "notes": ["The gradients are for atoms at rest. Vzz is the tensor's principal value of largest size. A coupling is the size of eQVzz/h, for the isotope's tabulated quadrupole moment Q (Stone, IAEA, INDC(NDS)-0833, 2021). A site's number counts its element's sites in the structure's order.", "The gradients are those of the magnetic state, whose order, uneven filling of the orbitals or slight distortion can give a site a gradient or an asymmetry that the structure's symmetry forbids. Where it makes a site's atoms differ, the largest is given. An NQR line leaves out the hyperfine field of that order, which would split it.", "The remaining notes are on the crystal's structure and ground state.", "In our tests on oxides, the gap in r²SCAN with a U missed measured ones by 0.5 eV on average, and was about as often too wide as too narrow.", "r²SCAN+U can choose the wrong magnetic order, or give one to a crystal that really has none."], "caution": "The crystal's structure or ground state is in some doubt; see the notes after the results.", "structure": {"cell": {"a": 5.832, "b": 5.8, "c": 8.196}, "sites": [["Mg", "4c", 0.25, 0.25, 0.25], ["Al", "4e", 0, 0.25, 0.6307], ["V", "4a", 0, 0, 0], ["O", "8h", 0, 0.0009, 0.2417], ["O", "8i", 0.2488, 0.25, 0.9982]], "relaxed_in": "r²SCAN+U (U = 1 eV on V)", "starting_structure": "a calculated one from the Alexandria database"}, "values": {"sites": {"Mg": {"Vzz_1e21_V_per_m2": 0.43, "asymmetry": 0.39, "isotope": "25Mg", "quadrupole_coupling_size_MHz": 2.05, "highest_NQR_line_MHz": 0.598}, "Al": {"Vzz_1e21_V_per_m2": 0.32, "asymmetry": 0.5, "Vzz_axis": "along a", "isotope": "27Al", "quadrupole_coupling_size_MHz": 1.14, "highest_NQR_line_MHz": 0.326}, "V": {"Vzz_1e21_V_per_m2": -7.05, "asymmetry": 0.45, "isotope": "51V", "quadrupole_coupling_size_MHz": 8.86, "highest_NQR_line_MHz": 1.86}, "O1": {"Vzz_1e21_V_per_m2": 3.78, "asymmetry": 0.1, "isotope": "17O", "quadrupole_coupling_size_MHz": 2.34, "highest_NQR_line_MHz": 0.7}, "O2": {"Vzz_1e21_V_per_m2": 4.05, "asymmetry": 0.65, "isotope": "17O", "quadrupole_coupling_size_MHz": 2.51, "highest_NQR_line_MHz": 0.703}}}, "ground_state": {"method": "r²SCAN+U", "program": "dft", "energy_above_hull_meV_per_atom": 27, "magnetic_order": "antiferromagnetic"}, "notes_on_the_results": {"notes": ["By Löwdin's projections, Al's p orbital along the axis of Vzz holds 0.42 electrons, and the two across it 0.42 each on average. These counts move charge from anions to cations, so they compare only between sites with like neighbours, and to about 0.03 electron. In our tests an imbalance of under 0.2 electron followed the gradient poorly.", "The remaining notes are on the crystal's structure and ground state.", "The electrons with a U may settle in several states, and this is the lowest that a search found in this cell."]}, "run_times": {"this_property": ["r²SCAN+U single point with electric field gradients (28 atoms, 160 k-points, spin-polarised): 27 s on 16 vCPUs (AMD EPYC).", "r²SCAN+U single point (28 atoms, 160 k-points, spin-polarised): 32 s on 16 vCPUs (AMD EPYC).", "Together these used 16 vCPU-minutes."]}}